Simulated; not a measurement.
{"material": "amorphous SiO₂/largely crystalline HfO₂ with an oxide layer of 75% Be and 25% Ce", "family": "dipole layers between amorphous silica and largely crystalline hafnia", "design": {"dopant": "Be", "codopant": "Ce", "share": 25}, "added_cations_1e14_per_cm2": {"Be": 5.44, "Ce": 1.81}, "method": "Learned potentials made this structure. NEP89 quenched the two films, and PET-MAD relaxed them, and then, with every mass set to 25 u, melted the middle of the stack at 5000 K, held it at 3200 K for 4.5 ps, cooled it to 1400 K in 9 ps and then to 100 K, and relaxed it. r²SCAN at 500 eV (PAW, Γ point, dipole correction) then relaxed it for up to 12 steps, towards 0.12 eV/Å. Atoms tagged 0 stayed where the potentials put them, and those tagged 2 moved as one body. The undoped stacks' and crystalline oxides' values were calculated beforehand in the DFT code, with the same PAW files. A threshold shift is the vacuum step of a blank, which is the same stack with a layer of HfO₂, less this stack's.", "check_against_measurements": "This method missed its check: for six elements, differences between mean shifts were 0.32 V off, where 0.25 was allowed and predicting no change gives 0.44. That supports a large change's direction, and not its size. The other quantities are unchecked. No measured shift was compared for Be. No measured shift was compared for Ce.", "limits": "There is no silicon channel, gate metal or fixed charge, and the layer was put at the interface by hand. The potentials have no explicit long-range electrostatics. PET-MAD's energies favour large dipoles more than r²SCAN's do, so it probably exaggerates differences between layers. The slab's free faces can set its gap. The melt's height is fixed by an assumed volume for each oxide, which the added thickness mostly repeats.", "note": "This is one small glass. Its step scatters from glass to glass by 0.6 to 1.2 V, depending on the layer, so only the mean of many is a prediction. A state's shares are as the DFT code divides it among the atoms, and another division would give other shares.", "zero_of_the_shifts": "The blank only adds HfO₂ to HfO₂, which should shift nothing, yet its vacuum step lies 0.26 ± 0.05 V from that of the stack with no layer, for an unknown cause. So the zero of these shifts is unsure by about that much, and those from the blank were mostly more negative than the measured ones. This layer's mean shift is negative from the blank and positive from the stack with no layer, so the calculation doesn't show which way it moves a threshold.", "threshold_shift_of_all_cells_V": {"mean": -0.1, "standard_error": 0.067, "cells": 124, "mean_from_the_stack_with_no_layer": 0.153}, "r2SCAN": {"vacuum_step_hafnia_less_silica_eV": -0.709, "slab_gap_eV": 0.994, "highest_filled_state_shares": {"O": 0.92, "Si": 0.0, "Hf": 0.06, "Be": 0.01, "Ce": 0.0}, "lowest_empty_state_shares": {"O": 0.04, "Si": 0.0, "Hf": 0.0, "Be": 0.0, "Ce": 0.96}, "threshold_shift_V": -1.132, "largest_force_left_eV_per_angstrom": 0.393, "dopants": {"Be": {"effective_coordination_number": 3.11, "oxygen_bond_angstrom": 1.571, "share_of_its_oxygens_on_Si": 0.4, "share_of_its_oxygens_on_Hf": 0.6}, "Ce": {"effective_coordination_number": 3.98, "oxygen_bond_angstrom": 2.151, "share_of_its_oxygens_on_Si": 0.67, "share_of_its_oxygens_on_Hf": 0.11}}, "Si_O_Si_bridges": 43, "oxygens_on_one_Si": 10, "O_O_bonds": 0}, "structure_from_the_learned_potentials": {"cell_angstrom": [10.5, 10.5, 28.0], "elements": "O Si O Si O O Si Si O Si O Si O O O O Si O O O O Si Si O O O Si O O O O O Si O O O O Si O O O O Si O O Si Si Si O O O Si O O Si O O O O O O Si Si O O O O O Si Si Si Si O Hf O O Hf O O O Hf Hf O O O Hf O Hf O Hf O O Hf O O O O Hf O O O O O Hf Hf O O Hf Hf O O Hf Hf O Hf O O Hf O O O O O O O O Hf O Hf O Hf O O O O O O Hf O O O Hf Hf Hf O Be Be O Ce Be Be O O O O Be O O O Be Ce O", "tags": "001110000111110001010111100110010101011101101011111100110110000000000011112222222112121111212222121111112121222222222121111222211122121211112111111111111111111111", "positions_angstrom": [[10.264, 2.8, 5.345], [2.263, 7.018, 6.89], [4.884, 6.57, 11.374], [8.664, 0.49, 11.313], [3.252, 8.421, 10.806], [3.798, 2.827, 8.135], [10.419, 5.594, 7.385], [8.931, 3.667, 5.854], [3.517, 6.931, 5.887], [9.497, 9.601, 13.694], [4.975, 1.291, 10.036], [4.085, 2.622, 9.744], [0.329, 8.772, 13.283], [5.716, 9.138, 10.558], [2.628, 7.058, 8.47], [5.298, 7.05, 7.71], [6.586, 6.3, 8.303], [10.195, 0.361, 10.652], [7.691, 7.498, 8.368], [8.783, 6.638, 10.604], [1.378, 5.684, 6.706], [2.127, 2.208, 12.014], [4.736, 8.185, 11.42], [9.262, 2.743, 9.938], [0.875, 8.354, 10.333], [4.754, 1.205, 6.193], [3.985, 2.627, 6.53], [7.458, 0.505, 10.234], [2.074, 0.607, 12.222], [5.816, 10.239, 8.164], [1.142, 0.468, 5.976], [8.324, 6.739, 13.146], [9.658, 3.0, 8.415], [4.721, 8.666, 12.968], [2.437, 2.69, 5.982], [5.717, 5.293, 17.197], [10.167, 6.987, 8.162], [8.204, 5.766, 11.891], [4.741, 3.924, 10.497], [8.503, 9.789, 12.391], [7.506, 3.908, 5.068], [1.884, 6.125, 10.994], [5.985, 0.04, 9.748], [3.308, 9.922, 7.286], [0.68, 2.941, 11.998], [5.055, 7.336, 6.123], [0.153, 9.646, 9.681], [9.024, 7.477, 9.225], [6.49, 5.587, 9.683], [8.708, 1.898, 12.158], [9.191, 9.06, 9.365], [5.603, 5.193, 10.938], [1.452, 8.335, 6.382], [1.031, 9.946, 8.382], [2.182, 7.384, 10.056], [2.684, 2.465, 10.514], [5.306, 8.948, 5.9], [0.362, 5.461, 14.548], [6.792, 4.953, 12.009], [5.923, 6.235, 5.258], [10.247, 4.506, 8.568], [1.723, 9.815, 6.96], [6.281, 4.722, 5.829], [6.855, 5.044, 7.318], [4.933, 3.802, 5.901], [8.547, 2.899, 7.237], [9.44, 5.187, 6.164], [0.447, 2.175, 7.83], [0.943, 2.064, 6.261], [4.836, 10.209, 6.858], [4.058, 2.107, 14.354], [9.646, 3.046, 11.509], [2.387, 5.062, 17.269], [2.299, 6.538, 18.656], [0.562, 6.362, 22.869], [0.557, 8.804, 22.93], [9.312, 2.416, 22.508], [2.308, 6.411, 20.91], [4.058, 6.361, 22.867], [2.309, 1.164, 20.926], [2.308, 7.657, 22.499], [4.094, 3.765, 17.567], [10.491, 2.99, 15.808], [9.309, 9.136, 21.117], [2.373, 7.325, 14.068], [5.811, 2.416, 22.508], [4.036, 10.38, 19.379], [5.734, 1.015, 18.689], [9.851, 0.538, 14.298], [0.626, 9.127, 17.598], [5.806, 6.415, 20.909], [3.029, 2.782, 13.253], [0.561, 4.998, 21.392], [2.309, 3.882, 21.111], [7.56, 8.804, 22.932], [0.56, 3.56, 22.927], [7.58, 0.268, 19.244], [9.309, 7.66, 22.501], [8.756, 2.665, 17.783], [9.238, 8.222, 17.433], [7.561, 5.428, 19.182], [0.646, 7.746, 19.07], [3.81, 8.751, 15.402], [0.681, 3.841, 17.409], [4.059, 10.25, 21.408], [7.493, 3.223, 15.459], [9.312, 6.412, 20.913], [9.04, 1.689, 15.714], [7.561, 10.252, 21.411], [5.811, 3.886, 21.113], [7.561, 1.118, 22.885], [2.31, 2.414, 22.508], [0.559, 10.25, 21.409], [9.313, 3.882, 21.109], [7.563, 4.998, 21.39], [0.563, 1.117, 22.885], [4.058, 8.802, 22.929], [9.449, 1.167, 18.842], [4.061, 1.116, 22.884], [5.072, 10.182, 17.202], [2.541, 10.142, 17.377], [4.012, 5.216, 19.241], [10.062, 0.357, 17.067], [5.811, 9.14, 21.121], [7.563, 3.561, 22.923], [5.81, 1.168, 20.926], [5.809, 7.658, 22.499], [0.595, 2.453, 18.941], [9.41, 6.554, 18.734], [2.394, 2.595, 17.2], [4.059, 4.998, 21.392], [2.308, 9.137, 21.118], [4.043, 2.338, 19.028], [9.31, 1.163, 20.927], [9.324, 5.243, 17.23], [7.558, 6.364, 22.863], [7.513, 0.438, 16.383], [2.332, 1.273, 18.748], [0.53, 5.247, 19.18], [6.77, 8.03, 18.176], [4.059, 3.559, 22.924], [7.506, 4.193, 17.285], [7.451, 9.018, 16.58], [5.665, 6.565, 18.781], [5.565, 1.949, 13.792], [7.711, 7.665, 14.183], [3.778, 10.21, 16.16], [3.968, 7.784, 18.519], [0.713, 6.244, 12.971], [5.049, 8.392, 14.49], [3.974, 9.362, 18.179], [9.322, 4.574, 11.97], [8.685, 8.722, 14.802], [6.104, 2.818, 17.895], [4.563, 3.153, 15.578], [6.109, 2.82, 14.92], [6.42, 7.984, 15.027], [1.78, 7.625, 16.803], [3.424, 0.7, 14.907], [2.677, 7.641, 15.56], [2.466, 9.466, 13.413], [0.622, 10.388, 19.294]]}, "structure_after_r2SCAN": {"cell_angstrom": [10.5, 10.5, 28.0], "elements": "O Si O Si O O Si Si O Si O Si O O O O Si O O O O Si Si O O O Si O O O O O Si O O O O Si O O O O Si O O Si Si Si O O O Si O O Si O O O O O O Si Si O O O O O Si Si Si Si O Hf O O Hf O O O Hf Hf O O O Hf O Hf O Hf O O Hf O O O O Hf O O O O O Hf Hf O O Hf Hf O O Hf Hf O Hf O O Hf O O O O O O O O Hf O Hf O Hf O O O O O O Hf O O O Hf Hf Hf O Be Be O Ce Be Be O O O O Be O O O Be Ce O", "tags": "001110000111110001010111100110010101011101101011111100110110000000000011112222222112121111212222121111112121222222222121111222211122121211112111111111111111111111", "positions_angstrom": [[10.264, 2.8, 5.345], [2.263, 7.018, 6.89], [5.025, 6.461, 11.506], [8.696, 0.347, 11.301], [3.337, 8.245, 10.84], [3.798, 2.827, 8.135], [10.419, 5.594, 7.385], [8.931, 3.667, 5.854], [3.517, 6.931, 5.887], [9.723, 9.3, 13.488], [4.995, 1.242, 10.035], [4.102, 2.568, 9.724], [0.471, 8.372, 13.02], [5.753, 9.022, 10.447], [2.628, 7.058, 8.47], [5.298, 7.05, 7.71], [6.586, 6.3, 8.303], [10.226, 0.328, 10.632], [7.691, 7.498, 8.368], [8.807, 6.481, 10.557], [1.378, 5.684, 6.706], [2.157, 2.009, 11.864], [4.852, 8.073, 11.394], [9.243, 2.685, 9.927], [0.978, 8.337, 10.322], [4.754, 1.205, 6.193], [3.985, 2.627, 6.53], [7.475, 0.424, 10.247], [2.183, 0.397, 11.99], [5.816, 10.239, 8.164], [1.142, 0.468, 5.976], [8.459, 6.498, 13.147], [9.658, 3.0, 8.415], [4.876, 8.682, 12.877], [2.437, 2.69, 5.982], [5.9, 5.182, 16.704], [10.167, 6.987, 8.162], [8.315, 5.588, 11.859], [4.736, 3.857, 10.515], [8.609, 9.573, 12.297], [7.506, 3.908, 5.068], [1.886, 6.011, 10.943], [5.997, -0.014, 9.75], [3.308, 9.922, 7.286], [0.709, 2.717, 11.945], [5.055, 7.336, 6.123], [0.201, 9.593, 9.693], [9.02, 7.414, 9.237], [6.438, 5.573, 9.662], [8.743, 1.748, 12.192], [9.23, 8.977, 9.466], [5.665, 5.082, 10.951], [1.452, 8.335, 6.382], [1.031, 9.946, 8.382], [2.21, 7.302, 10.062], [2.654, 2.366, 10.372], [5.306, 8.948, 5.9], [0.925, 5.01, 14.654], [6.922, 4.742, 11.907], [5.923, 6.235, 5.258], [10.247, 4.506, 8.568], [1.723, 9.815, 6.96], [6.281, 4.722, 5.829], [6.855, 5.044, 7.318], [4.933, 3.802, 5.901], [8.547, 2.899, 7.237], [9.44, 5.187, 6.164], [0.447, 2.175, 7.83], [0.943, 2.064, 6.261], [4.836, 10.209, 6.858], [4.232, 1.927, 13.984], [9.683, 2.882, 11.493], [2.706, 5.018, 16.751], [2.484, 6.381, 18.238], [0.705, 6.207, 22.4], [0.7, 8.649, 22.462], [9.455, 2.261, 22.039], [2.451, 6.256, 20.441], [4.201, 6.206, 22.398], [2.452, 1.009, 20.457], [2.451, 7.502, 22.03], [4.289, 3.661, 17.114], [10.662, 2.609, 15.334], [9.451, 8.981, 20.648], [2.596, 7.1, 13.802], [5.954, 2.261, 22.039], [4.127, 10.247, 18.932], [5.813, 0.936, 18.283], [10.263, 0.196, 14.026], [0.71, 8.921, 17.263], [5.949, 6.26, 20.441], [3.093, 2.632, 13.032], [0.704, 4.844, 20.923], [2.452, 3.727, 20.642], [7.703, 8.649, 22.464], [0.702, 3.406, 22.458], [7.676, 0.09, 18.688], [9.452, 7.505, 22.032], [8.74, 2.357, 17.174], [9.393, 7.905, 17.161], [7.73, 5.268, 18.699], [0.836, 7.587, 18.726], [3.933, 8.582, 15.196], [0.94, 3.801, 16.639], [4.202, 10.096, 20.94], [7.654, 3.114, 14.904], [9.455, 6.257, 20.445], [9.089, 1.476, 15.187], [7.703, 10.097, 20.942], [5.954, 3.732, 20.644], [7.704, 0.964, 22.416], [2.453, 2.259, 22.04], [0.702, 10.096, 20.94], [9.456, 3.727, 20.64], [7.706, 4.843, 20.921], [0.706, 0.962, 22.416], [4.2, 8.647, 22.46], [9.567, 1.06, 18.369], [4.204, 0.961, 22.415], [5.144, 10.143, 16.808], [2.543, 10.08, 16.896], [4.199, 5.085, 18.796], [9.743, -0.09, 16.685], [5.953, 8.985, 20.652], [7.706, 3.406, 22.454], [5.953, 1.013, 20.457], [5.952, 7.503, 22.03], [0.68, 2.321, 18.242], [9.616, 6.266, 18.305], [2.614, 2.516, 16.674], [4.202, 4.843, 20.923], [2.451, 8.982, 20.649], [4.144, 2.229, 18.587], [9.453, 1.008, 20.459], [9.497, 4.962, 16.757], [7.7, 6.209, 22.394], [7.45, 0.341, 15.568], [2.425, 1.192, 18.245], [0.777, 5.059, 18.663], [6.848, 7.986, 17.775], [4.202, 3.404, 22.456], [7.647, 4.016, 16.753], [7.773, 9.077, 16.365], [5.859, 6.436, 18.304], [5.672, 1.8, 13.264], [7.875, 7.503, 14.119], [3.849, 10.101, 15.839], [4.126, 7.651, 18.086], [0.91, 5.928, 13.028], [5.254, 8.376, 14.373], [4.225, 9.197, 17.798], [9.451, 4.419, 11.968], [8.966, 8.475, 14.66], [6.236, 2.726, 17.494], [4.822, 2.952, 15.159], [6.29, 2.63, 14.402], [6.623, 7.951, 14.874], [1.851, 7.475, 16.413], [3.609, 0.512, 14.522], [2.884, 7.422, 15.302], [2.55, 9.282, 13.233], [0.735, 10.299, 18.824]]}, "run_times": ["melt and quench of 2 cells with the learned potential PET-MAD, 64 runs (162 atoms): 1,854 to 4,591 s each on 4 vCPUs (AMD EPYC, Intel Xeon).", "r²SCAN relaxation, 128 runs (162 atoms): 320 to 6,192 s each on 16 vCPUs (AMD EPYC, Intel Xeon).", "HSE06 single point, 4 runs (162 atoms): 455 to 1,738 s each on 16 vCPUs (AMD EPYC, Intel Xeon)."]}